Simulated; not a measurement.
{"formula": "Co3AuAl4", "space_group": "P4/mmm", "property": "Bader charges", "method": {"name": "r²SCAN, with Bader's analysis of the density", "program": "our DFT code", "known_error": "In our tests on over 100 crystals, our DFT code's and VASP's mean charges of an element differed by 0.01 e in the median, and by about 0.3 e at most, in perchlorates, where our DFT code's match a calculation with all the electrons."}, "notes": ["Sites are numbered by element in the order of the structure's list, and are given only where an element's atoms differ by 0.05 e or more.", "A Bader charge is not an oxidation state: in a salt it's usually smaller, and in an alloy it also counts how the atoms share the space.", "Our own script averages the atoms' charges, and gives any maximum of the density on a bond between two like atoms of a non-metal or metalloid to those atoms.", "Electrons between the atoms, as in an electride, count as an atom's unless the density has a maximum there.", "The values leave out spin–orbit coupling.", "The remaining notes are on the crystal's structure and ground state.", "r²SCAN puts the magnetic metals Cr, Fe and Co too low in energy beside many of their compounds, so one that has been made can seem unstable, most of all where that element is among its competing phases.", "r²SCAN can give a metal moments that are too large, or that the real one lacks, and can choose the wrong order."], "values": {"mean_charges_e": {"Co": -1.72, "Au": -2.52, "Al": 1.92}, "charges_of_unlike_sites_e": {"Co1": -2.34, "Co2": -0.88, "Co3": -1.93}, "mean_basin_volumes_Å3": {"Co": 17.8, "Au": 25.2, "Al": 5.7}}, "structure": {"cell": {"a": 4.115, "c": 5.978}, "sites": [["Co", "1a", 0, 0, 0], ["Co", "1b", 0, 0, 0.5], ["Co", "1c", 0.5, 0.5, 0], ["Au", "1d", 0.5, 0.5, 0.5], ["Al", "4i", 0, 0.5, 0.2278]], "relaxed_in": "r²SCAN", "starting_structure": "a calculated one from the Alexandria database"}, "ground_state": {"method": "r²SCAN", "program": "our DFT code", "energy_above_hull_meV_per_atom": 49, "magnetic_order": "ferromagnetic"}, "run_times": {"this_property": ["Our DFT code, r²SCAN single point with Bader charges (8 atoms, 864 k-points, spin-polarised): 1.7 min on 4 vCPUs (Intel Xeon)."]}}